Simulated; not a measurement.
{"material": "amorphous Al₇₅Mg₂₅ oxynitride with 10% N", "nominal_atomic_percent": {"Al": 32.47, "Mg": 10.82, "N": 5.67, "O": 51.03}, "how_its_cells_were_made": "The learned potential PET-MAD-S 1.6 cooled 6 melts of about 97 atoms (starting temperature 3100 to 3600 K) at 69 to 80 K/ps, with its pressure corrected to DFT's, to 45% of their starting temperature, and then to 300 K in a few ps. VASP, in r²SCAN+rVV10 without spin, then relaxed each glass's atoms and volume at 0 K. Springs kept the hot anions from pairing. So fast a quench leaves more disorder than a real glass has, and the composition may really crystallise or unmix.", "cells": 6, "density": {"method": "The volume that VASP's r²SCAN+rVV10 gave after the learned potential's quench.", "known_error": "It was 4% from the measured density (root mean square) in 45 oxide glasses and dense films.", "g_per_cm3": 3.07}, "thermal_conductivity": {"method": "Calculated by the harmonic theory of Allen and Feldman, in r²SCAN+rVV10 without spin, by our plane-wave PAW DFT code. That relaxed each cell's atoms again at its volume, to 0.003 eV/Å, and found its force constants by perturbation theory, at 500 eV and Γ. They were interpolated to 4×4×4 wavevectors, with the long-ranged forces of the Born charges. A mode's diffusivity sums its couplings to the others by the heat flux, and we gave that sum's delta function a Gaussian's standard deviation of 1.5 to 1.6 meV, which is four spacings of the lower half of the modes. The modes have Bose–Einstein statistics, and the structure is frozen at every temperature. Anharmonicity, the long free paths of sound waves, any electrons' heat and a film's interfaces are left out.", "known_error": "It usually reads low, and it failed its check on films. For about 55 bulk oxide glasses at room temperature, it gave a median 0.8 of the measured value, and 0.65 to 1.1 for eight in ten. About a quarter of those were measured as diffusivities, which we multiplied by our own heat capacities. For 19 oxide and nitride films the median was 0.8 too, but that range was 0.5 to 1.6, and it predicted the changes between one laboratory's films no better than assuming none. In–Zn and In–Ga–Zn oxides read 0.45 to 0.75, and no oxide of Hf or Zr could be checked. Other temperatures are nearly unchecked, and the cold values can be much lower still, as Si₃N₄'s was at 100 K.", "numerical_tests": "In tests on three to fourteen oxide cells each, other k-points, a higher cutoff or HSE06 moved the value at 300 K by under 2%. Twice the atoms moved Al₂O₃'s by 2%, and SiO₂'s by −1 ± 8%. VASP's force constants, with our own sum, agreed within 3% in two cells.", "cautions": ["Some of these results are doubtful; see the notes after them."], "at_300_k_w_per_m_k": 1.54, "its_standard_error_over_the_cells": 0.01, "by_cell_at_300_k_w_per_m_k": {"1": 1.5, "2": 1.58, "3": 1.52, "4": 1.51, "5": 1.53, "6": 1.58}, "thermal_diffusivity_at_300_k_mm2_per_s": 0.619, "by_temperature_w_per_m_k": {"100 K": 0.603, "150 K": 0.951, "200 K": 1.21, "250 K": 1.4, "300 K": 1.54, "400 K": 1.71, "500 K": 1.81, "600 K": 1.87}, "notes_on_the_results": {"cautions": ["In cell 1, the Bragg reflections are near or over our limit for a glass, so there may be some crystalline order.", "In cells 3 and 6, halving or doubling the Gaussian changes the value at 100 K by 10 to 11%."]}}, "minimum_thermal_conductivity": {"method": "Cahill and Pohl's formula, for comparison, with the speeds of sound from Voigt's averages of VASP's r²SCAN+rVV10 elastic constants. For those a learned potential proposed how the ions follow a strain.", "known_error": "For about 75 oxides and nitrides, the value at 300 K was a median 1.0 times the measured one, and 0.7 to 1.6 for eight in ten. Such cells' Young's moduli average about a fifth under the measured ones, so the speeds are probably a tenth low.", "longitudinal_and_transverse_speeds_km_per_s": [7.88, 4.36], "at_300_k_w_per_m_k": 1.4, "at_high_temperature_w_per_m_k": 1.9}, "thermodynamics": {"method": "Our harmonic sums over the same r²SCAN+rVV10 modes of our DFT code, at constant volume.", "known_error": "They weren't checked against measurements. They leave out anharmonicity, expansion, the glass transition and the configurational entropy.", "heat_capacity_j_per_g_k": {"100 K": 0.236, "150 K": 0.417, "200 K": 0.576, "250 K": 0.706, "300 K": 0.808, "400 K": 0.947, "500 K": 1.03, "600 K": 1.08}, "vibrational_entropy_at_300_k_j_per_k_and_mole_of_atoms": 13.7, "zero_point_energy_mev_per_atom": 87.7}, "vibrations": {"method": "Our sums over the same harmonic r²SCAN+rVV10 modes and Allen–Feldman diffusivities of our DFT code, with the cells pooled. A participation ratio is 1 where all atoms share a mode's energy equally.", "known_error": "They weren't checked against measurements. In four cells of various glasses, VASP's wavenumbers agreed within about 5 cm⁻¹ (root mean square). So small a cell describes the lowest band poorly, and overstates a localised mode's participation ratio.", "columns": ["per cent of the modes", "their mean diffusivity in mm²/s", "per cent of the conductivity at 300 K", "their mean participation ratio at Γ", "per cent of the infrared intensity at Γ, by the Born charges of every cell"], "by_wavenumber_per_cm": {"0 to 100": [2.4, 1.411, 8.3, 0.3, 0.7], "100 to 200": [11.2, 0.815, 21.4, 0.47, 2.9], "200 to 300": [15.1, 0.75, 24.7, 0.48, 5.1], "300 to 400": [14.9, 0.672, 19.6, 0.5, 8.4], "400 to 500": [12.9, 0.53, 11.6, 0.47, 11.7], "500 to 600": [12.0, 0.39, 6.7, 0.42, 16.2], "600 to 700": [10.4, 0.287, 3.5, 0.33, 20.0], "700 to 800": [10.1, 0.252, 2.3, 0.27, 21.1], "800 to 900": [7.5, 0.267, 1.5, 0.2, 10.2], "900 to 1000": [3.1, 0.24, 0.4, 0.1, 3.2], "1000 to 1100": [0.3, 0.058, 0.0, 0.02, 0.5]}}, "dielectric_response": {"method": "Perturbation theory in r²SCAN+rVV10 by our DFT code, on a shifted 2×2×2 mesh, with the ions' part from the harmonic modes at Γ. One soft mode can dominate that part in a cell, so these are medians over every cell.", "known_error": "These weren't themselves checked against measurements. In 356 oxide cells both constants were a median 2% above those of a method in VASP, whose static constant erred by about 25% against measured oxides. That one was 1.6 to 1.8 times too high for five of nine films with much La or Zr, and only 0.4 to 0.6 of the four highest measured constants, those of Nb₂O₅, SrTa₂O₆, LaLuO₃ and a bismuth borate.", "electronic_dielectric_constant": 2.96, "static_dielectric_constant": 9.77, "mean_born_charges_e": {"Al": 2.67, "Mg": 2.02, "N": -2.14, "O": -1.88}}, "run_times": ["r²SCAN+rVV10 relaxation, perturbation theory with a field and Allen–Feldman sums in our DFT code, 6 runs (95 to 99 atoms): 259 to 386 s each on 16 vCPUs (AMD EPYC)."]}